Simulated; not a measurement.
{"formula": "Na4In3SbSe8", "space_group": "R-3m", "property": "Mössbauer parameters", "of": {"nucleus": "121Sb"}, "method": {"name": "r²SCAN+rVV10", "program": "dft", "known_error": "In our tests its isomer shifts missed 16 measured ones by 0.5 mm/s on average, and its quadrupole couplings missed 83 measured ones of various elements, three of them Sb's, by 10% in the median."}, "notes": ["The parameters are for atoms at rest. Velocities are for the γ ray of 37.13 keV. The coupling is eQVzz, for the ground level's tabulated quadrupole moment Q of −543 mb (Stone, IAEA, INDC(NDS)-0833, 2021).", "The isomer shift is against InSb, from the density at the nucleus by a straight line that is fitted to the measured shifts of 16 sites. In our tests that line put InSb itself at +0.47 mm/s, and not at zero. How well it ranks similar crystals hasn't been tested.", "Spin–orbit coupling is left out, which can move the gradients at and beside In and Sb. In our tests it moved some heavy elements' by next to nothing, and Bi's in Bi₂Se₃ by over half.", "The remaining notes are on the crystal's structure and ground state.", "Without spin–orbit coupling, a narrow gap in r²SCAN+rVV10 of a compound of Sb, Te, Hg or Tl can be too wide as well as too narrow."], "structure": {"cell": {"a": 8.015, "c": 20.801}, "sites": [["Na", "3a", 0, 0, 0], ["Na", "9e", 0.5, 0, 0], ["In", "9d", 0.5, 0, 0.5], ["Sb", "3b", 0, 0, 0.5], ["Se", "6c", 0, 0, 0.2403], ["Se", "18h", 0.1623, 0.8377, 0.0905]], "relaxed_in": "r²SCAN+rVV10", "starting_structure": "a calculated one from the Alexandria database"}, "values": {"sites": {"Sb": {"isomer_shift_mm_per_s": -8.62, "quadrupole_coupling_mm_per_s": -0.46, "Vzz_1e21_V_per_m2": 1.04, "asymmetry": 0, "Vzz_axis": "along c"}}}, "ground_state": {"method": "r²SCAN+rVV10", "program": "dft", "energy_above_hull_meV_per_atom": 13, "magnetic_order": "none"}, "notes_on_the_results": {"notes": ["By Löwdin's projections, Sb's valence shell holds 1.95 s and 2.35 p electrons, of which the p orbital along the axis of Vzz holds 0.79 electrons, and the two across it 0.78 each on average. These counts move charge from anions to cations, so they compare only between sites with like neighbours, and to about 0.03 electron. In our tests an imbalance of under 0.2 electron followed the gradient poorly. In a few test crystals an s electron was worth about −19 mm/s of shift, and a p electron +1."]}, "run_times": {"this_property": ["r²SCAN+rVV10 single point with electric field gradients (16 atoms, 100 k-points): 45 s on 4 vCPUs (Intel Xeon).", "r²SCAN+rVV10 single point (16 atoms, 100 k-points): 49 s on 4 vCPUs (Intel Xeon).", "Together these used 6.3 vCPU-minutes."]}}